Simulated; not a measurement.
{"formula": "Au3Zn2", "space_group": "Fdd2", "property": "optical response and colour of a metal", "method": {"name": "r²SCAN", "program": "dft", "known_error": "In our tests on 21 metals, its reflectance near 633 nm missed the measured one by 4 percentage points in the median, but by 19 to 28 in copper, TiN and AuAl₂, and in an earlier test by 38 in VN."}, "notes": ["The spectrum is that of independent particles, without local fields or spin–orbit coupling. The free electrons' damping isn't calculated, but taken as 0.1 eV. The transitions between bands are smeared by 0.1 eV, and their lifetimes, which would smooth peaks and dips, are left out.", "A reflectance is a flat surface's at normal incidence, and the colour is that of its mirror reflection in daylight. They and ε are means over polarisations. The film is free-standing and has that mean ε, and the sunlight is AM1.5G. The sphere is far smaller than the wavelength, and a value for a range is a mean over photon energy.", "r²SCAN puts the filled d bands of Au too high, so any transitions from them begin too low, in a true metal by some tenths of an eV.", "The lowest plasmon is taken as the first energy at which ε₁ rises through zero with an ε₂ under 2, or under 5 if that zero is sharp."], "values": {"unscreened_plasma_energy_of_free_electrons_eV": 6.45, "least_unscreened_plasma_energy_over_polarisations_eV": 6.14, "polarisation_of_plasmon_and_onset": "none, as they are those of the mean ε", "lowest_plasmon_eV": null, "interband_onset_eV": null, "reflectance_percent": {"450 nm": 69, "550 nm": 70, "633 nm": 68, "650 nm": 69}, "permittivity_at_633_nm": {"ε1": -13, "ε2": 23}, "interband_ε2": {"0.5 eV": 61, "0.75 eV": 35, "1 eV": 34, "1.25 eV": 38, "1.5 eV": 38, "2 eV": 22, "3 eV": 9.3, "5 eV": 4.0}, "plasmonic_quality_−ε1/ε2_at_633_nm": 0.56, "colour_CIELAB": {"L*": 87, "a*": -1, "b*": 1, "C*": 1}, "sunlight_absorbed_by_an_opaque_piece_percent": 28, "daylight_through_a_10_nm_film_percent": 18, "width_of_hyperbolic_range_eV": 0.0, "absorption_of_a_small_sphere_in_water_um2_per_um3": {"400 to 700 nm": 14, "700 to 1350 nm": 3.5}, "mean_interband_ε2_from_800_to_2500_nm": 38}, "structure": {"cell": {"a": 9.549, "b": 13.266, "c": 5.095}, "sites": [["Au", "8a", 0, 0, 0], ["Au", "16b", 0.0491, 0.104, 0.4896], ["Zn", "16b", 0.0307, 0.201, 0.9484]], "relaxed_in": "r²SCAN", "starting_structure": "a calculated one from the Alexandria database"}, "ground_state": {"method": "r²SCAN", "program": "dft", "energy_above_hull_meV_per_atom": 5, "magnetic_order": "none"}, "notes_on_the_results": {"notes": ["The free electrons' plasma energy is 6.45 eV (6.5 along a, 6.7 along b and 6.1 along c). The mean ε₁ first rises through zero at 6.00 eV, but with an ε₂ of 4.0 that is too damped to count as a plasmon. With such a loss a zero counts only if its width is under a fifth of its energy, and this one's width is more than that energy. The mean ε has no plasmon up to 22 eV.", "The mean ε₂ of the transitions between bands is already over 1 at 0.3 eV, the lowest energy that is looked at, so no onset is given.", "At 633 nm, by axis, ε is −19 + 21i along a, −6.1 + 26i along b and −13 + 22i along c. Depending on the polarisation, it reflects 74% along a, 62% along b and 68% along c, a contrast of 12 points.", "Between 0.5 and 5 eV, a small sphere of it in water absorbs with its most prominent peak at 4.82 eV, where its cross-section for each volume is 108 μm² per μm³ and ε is −2.4 + 4.1i for the polarisation that absorbs most. The sphere's plasmon needs ε₁ near −3.5 and a small ε₂.", "From 5.75 eV to 7.88 eV, ε₁ is negative for one polarisation and positive for another. But to count as hyperbolic it has to be larger in size than ε₂ in both, and no such range is 0.05 eV wide. Within that stretch it comes nearest at 7.14 eV, where ε is 0.31 + 4.0i along a, 0.19 + 4.3i along b and −0.32 + 4.2i along c."]}, "run_times": {"this_property": ["r²SCAN single point with independent-particle optics (10 atoms, 480 k-points, 240-point k-mesh for the optics, 131 bands, k·p interpolation between the k-points): 2.1 min on 4 vCPUs (AMD EPYC)."]}}